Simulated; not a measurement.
{"formula": "Si", "space_group": "Fd-3m", "property": "a dopant's or impurity's charge states, levels and formation energy", "of": {"defect": "Li on Si's site"}, "series": ["Guests on Si's site in Si (Fd-3m)", "Li on Si's site in different crystals"], "results": {"r²SCAN": {"method": {"name": "r²SCAN supercell at one k-point, searched from several starting structures in PBEsol, corrected for its size, and set against HSE06's band edges, with the energies of the states that are stable or nearly so from a larger supercell of 128 atoms at four k-points", "program": "VASP 6.6.1 for the supercells and the alignment of the band edges, and our DFT code for the host's permittivities, gap in HSE06 and competing phases, with our own scripts for the search, the relaxations and the size correction", "known_error": "As it's run here, against 16 measured levels of s and p elements on a site (12 in Si or Ge), this method was 0.09 eV off on average, or 7% of the gap (34% at worst), where guessing mid-gap is 31% off. That passed our mark. It gave no value for 2 more. The tests of the method as it's run here weren't blind: the calculation, and our rules for which values count, were refined after results on those cases had been seen, though nothing was fitted to them. Formation energies were checked only for 8 interstitial 3d metals in Si, and were 0.43 eV (16%) from measured ones on average, and mostly too low.", "formation_energies": "They are VASP's, all lowered by 0.02 eV, which is our DFT code's difference from it on single points at a charge of 0, each with its own elements. That is because VASP's PAW files here are lighter."}, "values": {"host_band_gap_in_HSE06_eV": 1.14, "stable_charges": [1, 0, -1], "transition_levels": [{"charges": "+1/0", "above_valence_band_eV": 0.27, "below_conduction_band_eV": 0.87}, {"charges": "0/-1", "above_valence_band_eV": 0.71, "below_conduction_band_eV": 0.43}], "formation_energy_with_fermi_level_at_valence_band_top_eV": {"+2": 3.28, "+1": 3.25, "0": 3.52, "-1": 4.24, "-2": 5.4, "-3": 7.07}, "formation_energy_with_fermi_level_in_mid_gap_eV": 3.52, "growth_for_these_energies": {"favours_the_defect": "most", "chemical_potentials_from_elements_at_0_K_eV": {"Li": -0.42, "Si": 0.0}, "in_equilibrium_with": ["solid LiSi from the Materials Project"]}, "capture_of_a_carrier": {"check_of_the_relaxation_energy": {"method": "r²SCAN in VASP, on its own structures, corrected for each cell's size", "in_the_first_supercell_at_one_k_point_eV": 0.1, "in_128_atoms_with_four_k_points_eV": 0.07, "note": "With those four the defect's level is a partly filled band, which can hide a real Jahn–Teller distortion, so that cell's value may itself be too low."}, "charge_before": -1, "captures": "hole", "zero_phonon_line_eV": 0.71, "relaxation_energy_eV": 0.1, "mean_phonon_energy_meV": null, "huang_rhys_factor": null, "classical_barrier_to_nonradiative_capture_eV": 0.96, "emission_peak_if_radiative_eV": 0.61, "emission_width_at_300_K_eV": null}}, "bader_charges": {"method": "Bader's partition of r²SCAN's density in our DFT code, on VASP's structures and spins, in units of e. They are usually much smaller than formal charges.", "doubt": "For this defect, or for many in silicon, our DFT code warned of the partition, or left some electrons in basins without a nucleus. So all these charges may be far off.", "by_the_cell's_charge": {"+1": {"guest": 0.84, "atom_that_it_replaces": 0.0, "nearest_neighbours": [{"element": "Si", "count": 4, "mean_charge": -0.34, "in_the_perfect_crystal": 0.0}]}, "0": {"guest": 0.83, "atom_that_it_replaces": 0.0, "nearest_neighbours": [{"element": "Si", "count": 4, "mean_charge": -0.22, "in_the_perfect_crystal": 0.0}]}, "−1": {"guest": 0.82, "atom_that_it_replaces": 0.0, "nearest_neighbours": [{"element": "Si", "count": 4, "mean_charge": -0.15, "in_the_perfect_crystal": 0.0}]}}}, "second_code": {"method": "Our DFT code repeated the stable states in r²SCAN as single points on VASP's structures and spins, with its own PAW files and its own energies of the elements. It then searched each for a lower electronic state, with the spin free and the atoms held. The structures, the band edges, any change in a larger supercell and any hydrogen-like estimate are taken from the first calculation, so those aren't checked.", "levels_above_valence_band": {"(+1/0)": {"VASP_eV": 0.27, "dft_eV": 0.26, "difference_as_percent_of_the_gap": -0.9}, "(0/−1)": {"VASP_eV": 0.71, "dft_eV": 0.7, "difference_as_percent_of_the_gap": -0.8}}, "formation_energy_from_the_elements_in_mid_gap": {"VASP_eV": 3.13, "dft_eV": 3.11, "difference_as_percent": -0.6}, "search_by_charge": {"+1": "It found no state more than 0.05 eV lower.", "0": "It found no state more than 0.05 eV lower.", "−1": "It found no state more than 0.05 eV lower."}}}, "HSE06": {"method": {"name": "HSE06 supercell at one k-point, with the atoms relaxed from where r²SCAN left them after a search in PBEsol, and also from where the other hybrid did, and corrected for its size, with r²SCAN's changes of energy in a larger supercell of 128 atoms at four k-points", "program": "Our DFT code, after the semilocal runs in VASP 6.6.1, with our own scripts for the search, the relaxations and the size correction", "known_error": "As it's run here, against 18 measured levels of s and p elements on a site (13 in Si or Ge), this method was 0.08 eV off on average, or 9% of the gap (36% at worst), and mostly too high, where guessing mid-gap is 32% off. That passed our mark. The tests of the method as it's run here weren't blind: the calculation, and our rules for which values count, were refined after results on those cases had been seen, though nothing was fitted to them."}, "values": {"host_band_gap_eV": 1.14, "stable_charges": [1, 0, -1, -2], "transition_levels": [{"charges": "+1/0", "above_valence_band_eV": 0.18, "below_conduction_band_eV": 0.96}, {"charges": "0/-1", "above_valence_band_eV": 0.58, "below_conduction_band_eV": 0.56}, {"charges": "-1/-2", "above_valence_band_eV": 1.06, "below_conduction_band_eV": 0.08}], "capture_of_a_carrier": {"check_of_the_relaxation_energy": {"method": "r²SCAN in VASP, on its own structures, corrected for each cell's size", "in_the_first_supercell_at_one_k_point_eV": 0.1, "in_128_atoms_with_four_k_points_eV": 0.07, "note": "With those four the defect's level is a partly filled band, which can hide a real Jahn–Teller distortion, so that cell's value may itself be too low."}, "charge_before": -1, "captures": "hole", "zero_phonon_line_eV": 0.58, "relaxation_energy_eV": 0.14, "mean_phonon_energy_meV": 43, "huang_rhys_factor": 3.4, "classical_barrier_to_nonradiative_capture_eV": 0.33, "emission_peak_if_radiative_eV": 0.44, "emission_width_at_300_K_eV": 0.22}}}, "DD-RSH-CAM": {"method": {"name": "DD-RSH-CAM supercell at one k-point, with the atoms relaxed from where r²SCAN left them after a search in PBEsol, and also from where the other hybrid did, and corrected for its size, with r²SCAN's changes of energy in a larger supercell of 128 atoms at four k-points", "program": "Our DFT code, after the semilocal runs in VASP 6.6.1, with our own scripts for the search, the relaxations and the size correction", "known_error": "As it's run here, against 16 measured levels of s and p elements on a site (13 in Si or Ge), this method was 0.10 eV off on average, or 10% of the gap (42% at worst), and mostly too high, where guessing mid-gap is 31% off. That passed our mark. It gave no value for 2 more. The tests of the method as it's run here weren't blind: the calculation, and our rules for which values count, were refined after results on those cases had been seen, though nothing was fitted to them."}, "values": {"host_band_gap_eV": 1.09, "stable_charges": [1, 0, -1, -2], "transition_levels": [{"charges": "+1/0", "above_valence_band_eV": 0.17, "below_conduction_band_eV": 0.92}, {"charges": "0/-1", "above_valence_band_eV": 0.62, "below_conduction_band_eV": 0.47}, {"charges": "-1/-2", "above_valence_band_eV": 1.03, "below_conduction_band_eV": 0.05}], "capture_of_a_carrier": {"check_of_the_relaxation_energy": {"method": "r²SCAN in VASP, on its own structures, corrected for each cell's size", "in_the_first_supercell_at_one_k_point_eV": 0.1, "in_128_atoms_with_four_k_points_eV": 0.07, "note": "With those four the defect's level is a partly filled band, which can hide a real Jahn–Teller distortion, so that cell's value may itself be too low."}, "charge_before": -1, "captures": "hole", "zero_phonon_line_eV": 0.62, "relaxation_energy_eV": 0.13, "mean_phonon_energy_meV": null, "huang_rhys_factor": null, "classical_barrier_to_nonradiative_capture_eV": 0.44, "emission_peak_if_radiative_eV": 0.49, "emission_width_at_300_K_eV": null}}}}, "formation_energy_from_the_elements_in_mid_gap": {"about": "The guest comes from its element at 0 K, and any atom that it replaces returns to its own, so no compound limits their chemical potentials. The Fermi level is in the middle of HSE06's gap, and each method has its own lowest charge there. The elements have r²SCAN's structures and magnetic orders in each method, but for weak moments and moves worth under 0.05 eV, and any change that r²SCAN found in a larger supercell is added in each. Unless it's noted otherwise, the r²SCAN and rev-vdW-DF2 values are VASP's, shifted by our DFT code's difference from it on single points in r²SCAN. The HSE06 value comes from the same code and supercells as its levels, with no dispersion forces. The rev-vdW-DF2 value comes from single points in VASP on r²SCAN's structures and spins, at each charge within 0.5 eV of the lowest in r²SCAN. HSE06's and rev-vdW-DF2's formation energies haven't been checked against measurements.", "r²SCAN": {"program": "VASP, shifted towards our DFT code", "charge": 0, "energy_eV": 3.11}, "HSE06": {"program": "our DFT code", "charge": 0, "energy_eV": 3.4, "by_charge_with_fermi_level_at_valence_band_top_eV": {"+1": 3.21, "0": 3.4, "−1": 3.98, "−2": 5.04}}, "rev-vdW-DF2": {"program": "VASP, shifted towards our DFT code", "charge": 0, "energy_eV": 2.78}, "agreement": {"on_the_sign": "they agree", "spread_eV": 0.62, "spread_as_percent_of_the_mean_size": 20}}, "explaining_quantities": {"about": "These are for the first supercell, and the charges that came out stable, except those whose energy is only an estimate. Each functional relaxes from the last one's structure, and stops once it's predicted to gain under 8 meV more (16 in r²SCAN, after its first step), so distances may be a few hundredths of an Å off its own minimum, or still the last one's. One k-point can split bonds that should be equal, by as much as 6% for a soft centre in a narrow gap, and so a splitting of that size doesn't show a real distortion. A guest's move off its site may be false too. Orbitals are Kohn–Sham ones at the supercell's one k-point, which misses the band edges, and count from that functional's own valence-band top with no correction for the cell's charge, so they aren't transition levels. The nearest atoms needn't all be bonded.", "host_band_edges_on_r²SCAN's_structure_with_the_mean_potentials_aligned": {"r²SCAN": {"valence_band_top_eV": 0.0, "conduction_band_bottom_eV": 0.79}, "HSE06": {"valence_band_top_eV": -0.26, "conduction_band_bottom_eV": 0.88}}, "host_static_permittivity_in_r²SCAN_principal_values": [11.7, 11.7, 11.7], "r²SCAN": {"moments_and_shares": "within VASP's atomic spheres", "nearest_atoms_of_the_replaced_atom_Å": {"Si": [2.35, 2.35, 2.36, 2.36]}, "by_charge": {"+1": {"no_atom_moved_in_this_functional": true, "nearest_atoms_Å": {"Si": [2.48, 2.49, 2.62, 2.63]}, "guest_off_its_site_Å": 0.26, "largest_move_of_a_host_atom_Å": 0.31, "the_cell's_moment_μB": 2, "moment_on_the_guest_μB": 0.11, "highest_filled_orbital": {"eV": -0.06, "percent_on_the_guest": 9}, "lowest_empty_orbital": {"eV": 0.51, "percent_on_the_guest": 11}}, "0": {"nearest_atoms_Å": {"Si": [2.43, 2.45, 2.51, 2.57]}, "guest_off_its_site_Å": 0.36, "largest_move_of_a_host_atom_Å": 0.45, "the_cell's_moment_μB": 1, "moment_on_the_guest_μB": 0.05, "highest_filled_orbital": {"eV": 0.17, "percent_on_the_guest": 9}, "lowest_empty_orbital": {"eV": 0.51, "percent_on_the_guest": 7}}, "-1": {"nearest_atoms_Å": {"Si": [2.42, 2.42, 2.43, 2.44]}, "largest_move_of_a_host_atom_Å": 0.27, "the_cell's_moment_μB": 2, "moment_on_the_guest_μB": 0.1, "highest_filled_orbital": {"eV": 0.21, "percent_on_the_guest": 6}, "lowest_empty_orbital": {"eV": 0.67, "percent_on_the_guest": 10}}}}, "HSE06": {"moments_and_shares": "Hirshfeld's and Voronoi's, in our DFT code", "nearest_atoms_of_the_replaced_atom_Å": {"Si": [2.35, 2.35, 2.36, 2.36]}, "by_charge": {"+1": {"nearest_atoms_Å": {"Si": [2.48, 2.5, 2.64, 2.65]}, "guest_off_its_site_Å": 0.27, "largest_move_of_a_host_atom_Å": 0.31, "the_cell's_moment_μB": 2, "moment_on_the_guest_μB": 0.18, "highest_filled_orbital": {"eV": -0.04, "percent_on_the_guest": 12}, "lowest_empty_orbital": {"eV": 0.86, "percent_on_the_guest": 14}}, "0": {"nearest_atoms_Å": {"Si": [2.42, 2.45, 2.54, 2.55]}, "guest_off_its_site_Å": 0.33, "largest_move_of_a_host_atom_Å": 0.46, "the_cell's_moment_μB": 1, "moment_on_the_guest_μB": 0.08, "highest_filled_orbital": {"eV": 0.13, "percent_on_the_guest": 12}, "lowest_empty_orbital": {"eV": 0.76, "percent_on_the_guest": 12}}, "-1": {"nearest_atoms_Å": {"Si": [2.41, 2.42, 2.43, 2.43]}, "largest_move_of_a_host_atom_Å": 0.26, "the_cell's_moment_μB": 2, "moment_on_the_guest_μB": 0.15, "highest_filled_orbital": {"eV": 0.15, "percent_on_the_guest": 8}, "lowest_empty_orbital": {"eV": 1.0, "percent_on_the_guest": 12}}, "-2": {"nearest_atoms_Å": {"Si": [2.33, 2.35, 2.36, 2.39]}, "guest_off_its_site_Å": 0.33, "largest_move_of_a_host_atom_Å": 0.35, "the_cell's_moment_μB": 1, "moment_on_the_guest_μB": 0.07, "highest_filled_orbital": {"eV": 0.43, "percent_on_the_guest": 12}, "lowest_empty_orbital": {"eV": 1.27, "percent_on_the_guest": 11}}}}, "DD-RSH-CAM": {"moments_and_shares": "Hirshfeld's and Voronoi's, in our DFT code", "nearest_atoms_of_the_replaced_atom_Å": {"Si": [2.35, 2.35, 2.36, 2.36]}, "by_charge": {"+1": {"nearest_atoms_Å": {"Si": [2.47, 2.48, 2.65, 2.65]}, "guest_off_its_site_Å": 0.27, "largest_move_of_a_host_atom_Å": 0.3, "the_cell's_moment_μB": 0, "highest_filled_orbital": {"eV": -0.13, "percent_on_the_guest": 13}, "lowest_empty_orbital": {"eV": 0.86, "percent_on_the_guest": 14}}, "0": {"nearest_atoms_Å": {"Si": [2.41, 2.44, 2.52, 2.56]}, "guest_off_its_site_Å": 0.34, "largest_move_of_a_host_atom_Å": 0.45, "the_cell's_moment_μB": 1, "moment_on_the_guest_μB": 0.08, "highest_filled_orbital": {"eV": 0.16, "percent_on_the_guest": 12}, "lowest_empty_orbital": {"eV": 0.83, "percent_on_the_guest": 12}}, "-1": {"nearest_atoms_Å": {"Si": [2.41, 2.42, 2.42, 2.43]}, "largest_move_of_a_host_atom_Å": 0.26, "the_cell's_moment_μB": 2, "moment_on_the_guest_μB": 0.15, "highest_filled_orbital": {"eV": 0.19, "percent_on_the_guest": 8}, "lowest_empty_orbital": {"eV": 0.97, "percent_on_the_guest": 12}}, "-2": {"nearest_atoms_Å": {"Si": [2.33, 2.34, 2.36, 2.39]}, "guest_off_its_site_Å": 0.34, "largest_move_of_a_host_atom_Å": 0.36, "the_cell's_moment_μB": 1, "moment_on_the_guest_μB": 0.07, "highest_filled_orbital": {"eV": 0.41, "percent_on_the_guest": 13}, "lowest_empty_orbital": {"eV": 1.24, "percent_on_the_guest": 11}}}}}, "structure": {"host": {"relaxed_in": "r²SCAN", "relaxed_by": "our DFT code", "origin_choice": 2, "cell": {"a": 5.444}, "sites": [["Si", "8a", 0.125, 0.125, 0.125]], "starting_structure": "a measured one from the Crystallography Open Database"}, "defect_in_r²SCAN": {"supercell_vectors_Å": [[8.167, -8.167, 0.0], [8.167, 0.0, 8.167], [0.0, -8.167, 8.167]], "the_16_nearest_atoms_from_the_guest_by_charge_Å": {"+1": [["Si", 1.5, 1.5, -1.29], ["Si", -1.53, -1.53, -1.22], ["Si", 1.35, -1.45, 1.72], ["Si", -1.45, 1.35, 1.72], ["Si", -0.07, 2.69, -2.5], ["Si", 2.69, -0.07, -2.5], ["Si", -2.78, -0.04, -2.49], ["Si", -0.03, -2.78, -2.49], ["Si", -2.74, 2.65, 0.22], ["Si", 2.65, -2.74, 0.22], ["Si", 2.7, 2.7, 0.27], ["Si", -2.78, -2.78, 0.26], ["Si", -0.02, 2.68, 2.98], ["Si", 2.68, -0.03, 2.98], ["Si", -0.07, -2.78, 2.98], ["Si", -2.78, -0.07, 2.98]], "0": [["Si", 1.17, 1.35, -1.64], ["Si", -1.36, -1.17, -1.66], ["Si", 1.53, -1.51, 1.31], ["Si", -1.6, 1.61, 1.2], ["Si", -0.11, -2.68, 2.44], ["Si", 2.7, 0.13, 2.43], ["Si", -2.84, 0.09, 2.41], ["Si", -0.06, 2.86, 2.41], ["Si", 2.65, -2.62, -0.37], ["Si", -2.76, -2.58, -0.4], ["Si", 2.59, 2.77, -0.4], ["Si", -0.08, -2.58, -3.04], ["Si", 2.6, 0.12, -3.03], ["Si", -2.81, 2.83, -0.36], ["Si", -0.07, 2.77, -3.02], ["Si", -2.76, 0.11, -3.03]], "-1": [["Si", 1.28, 1.24, -1.64], ["Si", -1.5, 1.5, 1.17], ["Si", 1.51, -1.51, 1.14], ["Si", -1.25, -1.28, -1.65], ["Si", 0.03, 2.74, 2.4], ["Si", -2.74, -0.02, 2.4], ["Si", 2.78, -0.01, 2.39], ["Si", 0.02, -2.77, 2.4], ["Si", 2.7, 2.66, -0.42], ["Si", -2.66, -2.7, -0.41], ["Si", -2.72, 2.73, -0.36], ["Si", 2.76, -2.75, -0.36], ["Si", 0.04, 2.66, -3.03], ["Si", -2.66, -0.03, -3.04], ["Si", 0.0, -2.69, -3.04], ["Si", 2.7, 0.01, -3.03]]}}}, "notes": {"on all the methods": ["Charges from +3 to −3 were calculated, in a supercell of 54 atoms whose images lie 11.5 Å apart. There, at one mean-value k-point, away from Γ, VASP relaxed 94 defect structures with PBEsol, and then, with r²SCAN, the best at each charge that the defect held. A relaxation stops, often at its first step in the second functional, once it is predicted to gain under 4 meV more in the first or 8 meV in the second (16 after its first step), and that gain is counted. One that runs out of steps may have up to 50 meV left. The size correction (after Kumagai and Oba) uses a static permittivity of 11.7. Of the structures in PBEsol, 60 began from random distortions, at charges of +2, +1, 0, −1 and −2. Where PBEsol left other forms near the best there, the lowest few were relaxed in r²SCAN too. Next, six in PBEsol began from the best structure of a nearby charge. Of the forms from PBEsol, the best with the guest on its site was also relaxed in r²SCAN, however high it lay, at +3 and +2. That stage found no clearly lower state that is counted. Since the first supercell's size can decide between close structures, nine more of them, at charges of +2, +1, 0, −1 and −2, were relaxed in r²SCAN in a larger one too. Of those, one gave no usable energy. No clearly lower state came of that.", "Only the nearest neighbours are listed, so longer bonds may be left out.", "Every value leaves out spin–orbit coupling, which in r²SCAN narrows the host's gap by 0.02 eV (2%).", "The host was relaxed with its symmetry kept. On a coarser k-mesh that both codes took, VASP's gap with the supercell's PAW files differs from our DFT code's in HSE06 by +0.010 eV (+0.9%), and in DD-RSH-CAM by +0.034 eV (+3.1%).", "DD-RSH-CAM's share of exact exchange comes from the electronic permittivity in r²SCAN, and wasn't made self-consistent. Fitted to the screening in the random-phase approximation on r²SCAN's bands, its inverse range is 1.23 Å⁻¹.", "The search can still miss a lower structure. In 91 settled defects of a random sample, twelve further random starting structures at each charge that they held lowered the least energy at some Fermi level by over 0.1 eV in 11, in r²SCAN's first supercell. The median of those falls was 0.4 eV (17% of the gap), and the largest 1.9 eV. Counting unstable charges too, 27 of 424 states fell by over 0.1 eV. This record's values include no such further random structures.", "To scale any error here, 0.1 eV is 8.8% of this crystal's gap in HSE06. The tests and other runs of ours that the methods' notes cite mostly used earlier builds of the programs."], "on r²SCAN": ["Aligned by the mean electrostatic potential, HSE06's valence-band top lies 0.26 eV below r²SCAN's, and its conduction-band bottom 0.09 eV above r²SCAN's, whose gap is 0.79 eV with the supercell's settings. Unless it is said below, a deep level stays put while those edges move, so its depth changes by that edge's shift.", "With r²SCAN, VASP also relaxed the states that are stable or nearly so in a larger supercell, of 128 atoms whose images lie 15.4 Å apart, and corrected them likewise. That changed their energies by +0.37 eV at +2, +0.31 eV at +1, +0.19 eV at 0, +0.19 eV at −1 and +0.12 eV at −2. In that cell they and the perfect crystal were last relaxed with four k-points in place of one, which by itself changed their energies by up to 0.16 eV. The results include those changes, while the structures and the relaxation that follows a capture are the first cell's. Any other charge takes the change of the nearest one that was repeated. Counting from the valence-band top, the first cell alone gave (+2/+1) at 0.03 eV; (+1/0) at 0.39 eV; (0/−1) at 0.71 eV. A still larger cell might move (+1/0) and the formation energy by up to as much again, either way.", "At a charge of −1, with two unpaired electrons and 55% of the atoms' spin on two Si and one Li, it has 4 Si at 2.43 Å, where Si had 4 Si at 2.36 Å, and lies 0.3 Å off the site. At a charge of 0, with one unpaired electron and 67% of the atoms' spin on four Si and one Li, it has 4 Si at 2.43 to 2.57 Å, where Si had 4 Si at 2.36 Å, and lies 0.4 Å off the site. At a charge of +1, with two unpaired electrons and 60% of the atoms' spin on two Si and one Li, it has 4 Si at 2.48 to 2.63 Å, where Si had 4 Si at 2.36 Å, and lies 0.3 Å off the site.", "At a charge of +3 it or the atoms near it can rearrange, but the best such structure that was found misses being stable by 0.57 eV where it comes nearest: it has 9 Si at 2.59 to 3.08 Å, where Si had 4 Si at 2.36 Å (of which 1 Si is now 4.51 Å away), and lies 1.9 Å off the site.", "At a charge of −1 the defect can capture a hole from the valence-band top, which frees 0.71 eV. The atoms then move, by 1.1 amu^½ Å in mass-weighted distance, and give 0.10 eV to phonons, so the emission peaks at 0.61 eV. The two states' parabolas cross 0.96 eV up, which is the classical barrier to capture without light. Any error in HSE06's gap passes into these energies. With the atoms held, the captured hole's level lies near its band as the supercell's own run has that, which needn't be at the edge from which these energies count. So it may be mixed with that band's states, which would weaken the forces, and the phonons' energy, the Huang–Rhys factor and any emission's width aren't settled. In our tests of an earlier version of this method in GaN, emission peaks were 0.15 to 0.9 eV too low, or 4 to 26% of its gap.", "The spin isn't settled, since in the first supercell, with no unpaired electrons the charge of +1 lies only about 0.03 eV higher than with two; and with three unpaired electrons the charge of 0 lies only about 0.13 eV higher than with one; and with no unpaired electrons the charge of −1 lies only about 0.09 eV higher than with two.", "These numbers aren't settled, and are only for information. With the Fermi level at the valence-band top, the formation energy came out at 3.82 eV at a charge of +3.", "The size correction reaches 1.8 eV in the first supercell, so the energy at a charge of −3 is less sure.", "The chemical potentials rest on energies at 0 K in r²SCAN, by our DFT code, of the elements, the host and any competing phases, each relaxed within its symmetry and searched for lower magnetic states in small cells. Those phases were picked from lists of known and predicted crystals by earlier calculations and learned potentials' estimates, so one may have been missed. Unmeasured cells that seem to be only the host with a little of the guest weren't counted."], "on HSE06": ["Our DFT code then relaxed the perfect cell and eleven of the defect's structures in HSE06, on the same lattice. The perfect cell's atoms hardly moved. The valence-band top is the perfect cell's highest level, moved by HSE06's step from its k-point to the true top, and the gap of 1.1 eV is HSE06's by our DFT code.", "At each structure's end our DFT code searched for a lower electronic state, with the net spin free. The atoms were held in that search, so it can miss a state that is lower only once they have moved. For the states that count it found none more than 0.03 eV lower.", "At a charge of +1 the defect was also relaxed from the structure and spin that it has in DD-RSH-CAM, which gave no clearly lower state that it holds tightly.", "With r²SCAN, VASP also relaxed the states that are stable or nearly so in a larger supercell, of 128 atoms whose images lie 15.4 Å apart, and corrected them likewise. That changed their energies by +0.37 eV at +2, +0.31 eV at +1, +0.19 eV at 0, +0.19 eV at −1 and +0.12 eV at −2. In that cell they and the perfect crystal were last relaxed with four k-points in place of one, which by itself changed their energies by up to 0.16 eV. HSE06 wasn't run in that cell, and its energies at those charges are given the same changes. A still larger cell might move a level by up to as much again, either way. Any other charge takes the change of the nearest one that was repeated.", "As the Fermi level rises through the gap, the defect's charge goes from +1 to 0, then −1, then −2. (+1/0) lies 0.18 eV above the valence-band top and 0.96 eV below the conduction-band bottom. (0/−1) lies 0.58 eV above the valence-band top and 0.56 eV below the conduction-band bottom. (−1/−2) lies 1.06 eV above the valence-band top and 0.08 eV below the conduction-band bottom.", "Counting from the valence-band top, the study from r²SCAN's energies, in the same gap, has (+1/0) at 0.27 eV; (0/−1) at 0.71 eV.", "At a charge of −2, with one unpaired electron and 38% of the atoms' spin on one Si, it has 4 Si at 2.33 to 2.39 Å, where Si had 4 Si at 2.36 Å, and lies 0.3 Å off the site. At a charge of −1, with two unpaired electrons and 41% of the atoms' spin on two Si, it has 4 Si at 2.42 Å, where Si had 4 Si at 2.36 Å, and lies 0.3 Å off the site. At a charge of 0, with one unpaired electron and 45% of the atoms' spin on two Si, it has 4 Si at 2.42 to 2.55 Å, where Si had 4 Si at 2.36 Å, and lies 0.3 Å off the site. At a charge of +1, with two unpaired electrons and 45% of the atoms' spin on two Si, it has 4 Si at 2.48 to 2.65 Å, where Si had 4 Si at 2.36 Å, and lies 0.3 Å off the site.", "At a charge of +3 it can rearrange, but the best such structure that was found misses being stable by 0.59 eV where it comes nearest: it has 9 Si at 2.58 to 3.08 Å, where Si had 4 Si at 2.36 Å (of which 1 Si is now 4.56 Å away), and lies 1.9 Å off the site.", "The defect's own relaxation in HSE06 gained 0.01 eV at +3, 0.00 eV at +2, 0.01 eV at +1, 0.02 eV at 0, 0.01 eV at −1, 0.02 eV at −2 and 0.01 eV at −3.", "At a charge of −1 the defect can capture a hole from the valence-band top, which frees 0.58 eV. The atoms then move, by 1.5 amu^½ Å in mass-weighted distance, and give 0.14 eV to phonons, so the emission peaks at 0.44 eV. By the forces that set off that motion, the phonons' mean energy is 43 meV, and so the Huang–Rhys factor is 3.4. That makes the band 0.18 eV wide at half its height in the cold, and 0.22 eV at 300 K. The two states' parabolas cross 0.33 eV up, which is the classical barrier to capture without light. Any error in HSE06's gap passes into these energies. Stiff modes rule the phonons' mean energy, so the Huang–Rhys factor is a lower bound. This hybrid's light, as it's calculated here, wasn't checked against measurement.", "That near the conduction-band bottom, and at so high a charge, (−1/−2) may not lie in the gap at all, given the error of the correction for the cell's size."], "on DD-RSH-CAM": ["Our DFT code then relaxed the perfect cell and eleven of the defect's structures in DD-RSH-CAM, on the same lattice. The perfect cell's atoms hardly moved. The valence-band top is the perfect cell's highest level, moved by DD-RSH-CAM's step from its k-point to the true top, and the gap of 1.1 eV is DD-RSH-CAM's by our DFT code. DD-RSH-CAM's share of exact exchange falls from 100% at short range to 8% at long range, which is the inverse of the crystal's electronic permittivity, and is half way between at 0.4 Å.", "At each structure's end our DFT code searched for a lower electronic state, with the net spin free. The atoms were held in that search, so it can miss a state that is lower only once they have moved. At a charge of +1 the state that counts is that search's, with opposed moments and no net spin, and lies 0.03 eV below the state with two unpaired electrons from which the search began, which is part of its gain on relaxing.", "At a charge of +1 the defect was also relaxed from the structure and spin that it has in HSE06, which gave no clearly lower state that it holds tightly.", "With r²SCAN, VASP also relaxed the states that are stable or nearly so in a larger supercell, of 128 atoms whose images lie 15.4 Å apart, and corrected them likewise. That changed their energies by +0.37 eV at +2, +0.31 eV at +1, +0.19 eV at 0, +0.19 eV at −1 and +0.12 eV at −2. In that cell they and the perfect crystal were last relaxed with four k-points in place of one, which by itself changed their energies by up to 0.16 eV. DD-RSH-CAM wasn't run in that cell, and its energies at those charges are given the same changes. A still larger cell might move a level by up to as much again, either way. Any other charge takes the change of the nearest one that was repeated.", "As the Fermi level rises through the gap, the defect's charge goes from +1 to 0, then −1, then −2. (+1/0) lies 0.17 eV above the valence-band top and 0.92 eV below the conduction-band bottom. (0/−1) lies 0.62 eV above the valence-band top and 0.47 eV below the conduction-band bottom. (−1/−2) lies 1.03 eV above the valence-band top and 0.05 eV below the conduction-band bottom.", "Counting from the valence-band top, the study from r²SCAN's energies, in HSE06's gap of 1.1 eV, has (+1/0) at 0.27 eV; (0/−1) at 0.71 eV. That puts (+1/0) 0.87 eV and (0/−1) 0.43 eV below HSE06's conduction-band bottom.", "At a charge of −2, with one unpaired electron and 35% of the atoms' spin on one Si, it has 4 Si at 2.33 to 2.39 Å, where Si had 4 Si at 2.36 Å, and lies 0.3 Å off the site. At a charge of −1, with two unpaired electrons and 39% of the atoms' spin on two Si, it has 4 Si at 2.42 Å, where Si had 4 Si at 2.36 Å, and lies 0.3 Å off the site. At a charge of 0, with one unpaired electron and 47% of the atoms' spin on three Si, it has 4 Si at 2.41 to 2.56 Å, where Si had 4 Si at 2.36 Å, and lies 0.3 Å off the site. At a charge of +1, it has 4 Si at 2.47 to 2.65 Å, where Si had 4 Si at 2.36 Å, and lies 0.3 Å off the site.", "At a charge of +3 it can rearrange, but the best such structure that was found misses being stable by 0.61 eV where it comes nearest: it has 9 Si at 2.59 to 3.08 Å, where Si had 4 Si at 2.36 Å (of which 1 Si is now 4.54 Å away), and lies 1.9 Å off the site.", "The defect's own relaxation in DD-RSH-CAM gained 0.01 eV at +3, 0.00 eV at +2, 0.04 eV at +1, 0.01 eV at 0, 0.00 eV at −1, 0.01 eV at −2 and 0.01 eV at −3.", "At a charge of −1 the defect can capture a hole from the valence-band top, which frees 0.62 eV. The atoms then move, by 1.3 amu^½ Å in mass-weighted distance, and give 0.13 eV to phonons, so the emission peaks at 0.49 eV. The two states' parabolas cross 0.44 eV up, which is the classical barrier to capture without light. Any error in DD-RSH-CAM's gap passes into these energies. With the atoms held, the captured hole's level lies near its band as the supercell's own run has that, which needn't be at the edge from which these energies count. So it may be mixed with that band's states, which would weaken the forces, and the phonons' energy, the Huang–Rhys factor and any emission's width aren't settled. This hybrid's light, as it's calculated here, wasn't checked against measurement.", "That near the conduction-band bottom, and at so high a charge, (−1/−2) may not lie in the gap at all, given the error of the correction for the cell's size."]}, "run_times": ["HSE06 single point, with a search for lower states, in our DFT code, 2 runs (54 atoms): 14 to 18 s each on one H200.", "HSE06 relaxation, with a search for lower states, in our DFT code, 7 runs (54 atoms): 9 to 37 s each on one H200.", "HSE06 band edges of the host in our DFT code (2 atoms): 4 s on 16 vCPUs (AMD EPYC).", "HSE06 relaxation, with a search for lower states, in our DFT code, 3 runs (54 atoms): 83 to 335 s each on 8 vCPUs (AMD EPYC, Intel Xeon).", "HSE06 relaxation, with a search for lower states, in our DFT code, 3 runs (54 atoms): 13 to 22 s each on one H100.", "DD-RSH-CAM single point, with a search for lower states, in our DFT code (54 atoms): 22 s on one H100.", "DD-RSH-CAM relaxation, with a search for lower states, in our DFT code, 4 runs (54 atoms): 12 to 39 s each on one H200.", "DD-RSH-CAM band edges of the host in our DFT code (2 atoms): 5 s on 16 vCPUs (AMD EPYC).", "DD-RSH-CAM relaxation, with a search for lower states, in our DFT code, 3 runs (54 atoms): 85 to 364 s each on 8 vCPUs (AMD EPYC, Intel Xeon).", "DD-RSH-CAM relaxation, with a search for lower states, in our DFT code, 6 runs (54 atoms): 18 to 56 s each on one H100.", "DD-RSH-CAM single point, with a search for lower states, in our DFT code (54 atoms): 26 s on one H200.", "HSE06 single point of a reference in our DFT code, 2 runs (1 to 2 atoms): 7 s each on 8 vCPUs (AMD EPYC).", "r²SCAN single point, with a search for lower states, in our DFT code, 4 runs (54 atoms): 19 to 76 s each on 8 vCPUs (AMD EPYC).", "r²SCAN single point of a reference in our DFT code, 2 runs (1 to 2 atoms): 3 s each on 8 vCPUs (AMD EPYC)."]}